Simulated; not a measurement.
{"formula": "K2NaGaP2", "space_group": "Ibam", "property": "lattice thermal conductivity", "of": {"temperature_K": 600}, "method": {"name": "the phonons' Boltzmann equation with three-phonon, four-phonon and isotope scattering, and wave-like tunnelling between branches, on forces from r²SCAN+rVV10", "program": "The DFT code, phono3py 4.13 and FourPhonon 1.3, with our own scripts for the force constants", "known_error": "In our tests near 300 K, some in PBEsol, crystals that were too anharmonic for this method or had imaginary modes came out at 0.3 to 4 times the measured value."}, "notes": ["Wavevectors q are in the reciprocal axes of the conventional cell. After ≡ comes the shortest equivalent one.", "The remaining notes are on the crystal's structure and ground state.", "The gap in r²SCAN+rVV10 is typically 20 to 30% too narrow, by our tests."], "caution": "Some of these results are doubtful; see the notes after them.", "values": {"conductivity_W_per_m_K": null}, "structure": {"cell": {"a": 6.54, "b": 14.387, "c": 6.35}, "sites": [["K", "8j", 0.2407, 0.1741, 0], ["Na", "4a", 0, 0, 0.25], ["Ga", "4b", 0.5, 0, 0.25], ["P", "8j", 0.2, 0.4075, 0]], "relaxed_in": "r²SCAN+rVV10", "starting_structure": "a measured one from the Crystallography Open Database"}, "ground_state": {"method": "r²SCAN+rVV10", "program": "dft", "energy_above_hull_meV_per_atom": 0, "magnetic_order": "none"}, "notes_on_the_results": {"notes": ["The conductivity isn't settled, since in displacements as large as thermal motion's at 600 K the cubic forces are 34.2% of the harmonic ones, and we trust force constants of the lattice at rest only up to 30%. Its phonons' widths are on average 4.5% of their frequencies. The fitted force constants give no imaginary phonon.", "The solution itself came to 1.31 W/(m K), as a mean over directions. That and the figures below may be far off, and count as no values. In our tests, crystals that were too anharmonic mostly came out at 0.4 to 0.9 times their measured conductivities, but CuI at 4 times. The force constants were fitted to the forces in 118 randomly displaced supercells, with Born charges found by perturbation theory with r²SCAN.", "By direction, the solution came to 1.27 W/(m K) along a, 0.87 along b and 1.79 along c.", "The heat capacity is 1.64 MJ/(m³ K). In displacements as large as classical thermal motion's, the cubic forces are 34% of the harmonic ones. The strongest bonds set that figure, which says little of a loosely held atom. Over all the modes, most of which carry little heat, the phonons' widths are on average 4.5% of their frequencies. Four-phonon collisions make 16% of the scattering of those that carry the heat.", "Half of the heat is carried by phonons below 48 cm⁻¹, and nine tenths below 135, in a spectrum that reaches 321. Half is carried by free paths of over 11 nm, in modes that hold 1.3% of the heat capacity. Half is carried by phonons that are faster than 2.4 km/s, and half by those that live longer than 4.0 ps. These medians follow whichever modes still carry the heat, so more scattering can raise them. Those figures are of the mean over directions. In the worst one, half of the heat is carried by modes that hold 0.37% of the heat capacity, and the carriers' velocities have a median component that way of 1.6 km/s, and their lifetimes a median of 5.1 ps. In the best, those are 1.2%, 1.9 km/s and 3.3 ps.", "By frequency, in steps of 20 cm⁻¹ from zero, the shares of the heat are 13, 25, 25, 12, 6, 6, 4, 2, 2 and 1%, with 5% above 200. By branch, counted from the lowest at each wavevector, the first 6 carry 26, 26, 23, 1, 1 and 1%, and the other 30 together 23%.", "These are the 8 modes with the largest shares of the heat on this mesh of 810 wavevectors, each with its number of equivalent wavevectors, its frequency, speed and lifetime, and their joint share: branch 3 at q = (1/9, 1/5, 1/9), ×8, 43 cm⁻¹, 4.5 km/s, 5.8 ps, 2.0%; branch 3 at q = (0, 0, 1/9), ×2, 30 cm⁻¹, 5.0 km/s, 11 ps, 1.8%; branch 2 at q = (0, 1/5, 0), ×2, 11 cm⁻¹, 2.3 km/s, 74 ps, 1.8%; branch 3 at q = (0, 1/5, 1/9), ×4, 34 cm⁻¹, 4.6 km/s, 8.2 ps, 1.7%; branch 3 at q = (1/9, 1/5, 0), ×4, 31 cm⁻¹, 4.1 km/s, 10 ps, 1.7%; branch 1 at q = (1/9, 0, 0), ×2, 14 cm⁻¹, 2.5 km/s, 43 ps, 1.6%; branch 3 at q = (1/9, 0, 1/9), ×4, 39 cm⁻¹, 4.6 km/s, 6.9 ps, 1.5%; branch 3 at q = (0, 1/5, 0), ×2, 20 cm⁻¹, 4.3 km/s, 18 ps, 1.5%. The modes nearest Γ also stand for the longer waves that the mesh misses, so their shares, and those of the lowest frequencies, depend on the mesh. The four-phonon rates are sampled at random, so the lifetime and share of a mode that is scattered mostly that way can be far off.", "It would be 18% higher without four-phonon scattering, the same with one isotope of each element, and the same by relaxation times, which treat every collision as resisting the flow. Tunnelling between modes gives 16% of it, or 0.21 W/(m K), which is left out of the shares of the heat above. Our own correction for the longest sound waves, which phono3py's mesh samples poorly, gives 9% of the conductivity. In grains of 100 nm, whose walls scatter every phonon, it is 1.13 W/(m K), or 86% as much. That includes 0.21 W/(m K) of tunnelling, which was calculated again with the walls' scattering added to the modes' widths. Of the heat in those grains, tunnelling aside, half is carried below 55 cm⁻¹ and nine tenths below 146, and the lowest three branches carry 70%. With tunnelling, the conductivity within such a grain is 1.08 W/(m K) along a, 0.71 along b and 1.59 along c. Tunnelling isn't calculated again for the mean values without four-phonon scattering and with one isotope of each element, but is held at 0.21 W/(m K).", "By the fitted force constants, the lowest optical mode at Γ is 87 cm⁻¹, moving the atoms mostly along c, with 100% of its kinetic energy on K; and the lowest mode of the waves that double the cell, at the zone-boundary point q = (0, 0, 1) ≡ (0, 1, 0), is 38 cm⁻¹, moving the atoms mostly along c, with 40% of its kinetic energy on Ga, 31% on P, 18% on K and 12% on Na. Under 40 cm⁻¹ the fit can be off by tens of cm⁻¹, and can hide a weak instability. A mode can be low because its atoms are heavy, so these shares needn't show which atom is held most loosely.", "At 600 K its phonons are strongly damped. Heat then also shifts their frequencies, which is left out, and can change the value by a third or more.", "A separate calculation of its harmonic spectrum, by frozen waves, found no imaginary mode at its own wavevectors."]}, "run_times": {"this_property": ["Drawing of randomly displaced supercells: 2 s on 4 vCPUs (Intel Xeon).", "r²SCAN+rVV10 single point, 122 runs: from 7 s (36 atoms, 2×2×2 k-mesh) to 23 s (60 atoms, 2×2×2 k-mesh) on 16 vCPUs, summing to 24 min.", "r²SCAN DFPT permittivity and Born charges with their ground state (12 atoms, 48 k-points, further k-points of its own for the field's response): 33 s on 16 vCPUs (AMD EPYC).", "phono3py and FourPhonon, phonon Boltzmann transport with three-phonon scattering and randomly sampled four-phonon processes, after a fit of force constants to given forces (12 atoms, 810 three-phonon q-points): 4.9 min on 16 vCPUs (Intel Xeon).", "Together these used 7.9 vCPU-hours."]}}